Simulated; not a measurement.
{"formula": "Sm(NH2SO3)3·H2O", "space_group": "P-1", "property": "band gap", "method": {"name": "HSE06, without phonons or spin–orbit coupling", "program": "our DFT code"}, "notes": ["Real 4f levels can lie within the gap, and absorb light below it.", "Coordinates of k are in the reciprocal axes of the conventional cell.", "The remaining notes are on the crystal's structure and ground state.", "Sm is calculated as trivalent, with its 4f electrons held in the core, so their moment and levels are left out. Its PAW file is pslibrary's, regenerated with an added f projector that was set by agreement with VASP.", "Sm's empty 4f level may really lie below the conduction band, and narrow the gap."], "structure": {"cell": {"a": 6.694, "b": 9.29, "c": 9.234, "alpha": 69, "beta": 83.77, "gamma": 75.35}, "sites": [["Sm", "2i", 0.1335, 0.0864, 0.1869], ["N", "2i", 0.1293, 0.5725, 0.2351], ["N", "2i", 0.3221, 0.2597, 0.6481], ["N", "2i", 0.436, 0.7272, 0.6557], ["H", "2i", 0.0251, 0.377, 0.7738], ["H", "2i", 0.1849, 0.4122, 0.1543], ["H", "2i", 0.1713, 0.5518, 0.3455], ["H", "2i", 0.3353, 0.3623, 0.0244], ["H", "2i", 0.3686, 0.2495, 0.5421], ["H", "2i", 0.4151, 0.3139, 0.6807], ["H", "2i", 0.421, 0.8112, 0.7056], ["H", "2i", 0.4599, 0.6173, 0.7397], ["S", "2i", 0.2287, 0.758, 0.5576], ["S", "2i", 0.2594, 0.6959, 0.111], ["S", "2i", 0.3006, 0.0938, 0.7812], ["O", "2i", 0.0427, 0.7644, 0.6584], ["O", "2i", 0.1732, 0.7318, 0.96], ["O", "2i", 0.1539, 0.0385, 0.7199], ["O", "2i", 0.2254, 0.9136, 0.4382], ["O", "2i", 0.2333, 0.8383, 0.1507], ["O", "2i", 0.2211, 0.1407, 0.9158], ["O", "2i", 0.2314, 0.3313, 0.1046], ["O", "2i", 0.2655, 0.6271, 0.5014], ["O", "2i", 0.4734, 0.6056, 0.1274], ["O", "2i", 0.505, 0.0273, 0.1852]], "relaxed_in": "r²SCAN+rVV10", "starting_structure": "a calculated one from the Materials Project"}, "values": {"band_gap_eV": 7.07, "gap_type": "indirect, but nearly direct", "valence_top_at": "zone-boundary point k = (0, 0, 0.5)", "conduction_bottom_at": "Γ", "least_direct_gap_eV": 7.09, "least_direct_gap_at": "Γ"}, "ground_state": {"method": "r²SCAN+rVV10", "program": "our DFT code", "energy_above_hull_meV_per_atom": 73, "band_gap_eV": 5.81, "magnetic_order_without_4f_moments": "none"}, "notes_on_the_results": {"on_the_method": {"known_error": "In our tests on 19 crystals other than halides to which it gave over 6 eV, HSE06 missed the measured gap, mostly an edge of absorption, by 0.65 eV on average, and was usually too narrow."}}, "run_times": {"this_property": ["Our DFT code, HSE06 single point with band energies (50 atoms, 12 k-points, bands at 7 k-points): 7.0 min on 16 vCPUs (AMD EPYC)."]}}